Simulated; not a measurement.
{"formula": "Cs2SnI2Br4", "space_group": "I4/mmm", "property": "spin–orbit splittings at the band edges", "method": {"name": "r²SCAN with spin–orbit coupling", "program": "dft", "known_error": "In our tests on 11 semiconductors with no atom heavier than tellurium, r²SCAN's split-off energies were typically 5% under the measured ones (in Carrier and Wei, arXiv:cond-mat/0403409), while its gaps are usually too narrow, and its spin splittings have had only one test against measurement (Sakano et al., arXiv:1205.3005)."}, "notes": ["The bands, and so the gap, were made self-consistent with spin–orbit coupling, with no atom moved.", "The crystal has an inversion, which with time reversal keeps every level twofold, so no band's spins are split.", "The remaining notes are on the crystal's structure and ground state.", "With spin–orbit coupling a gap in r²SCAN+rVV10 is usually too narrow, so it needn't be nearer the real one than the gap without."], "caution": "The crystal's structure or ground state is in some doubt; see the notes after the results.", "values": {"r²SCAN_gap_without_the_coupling_eV": 0.98, "r²SCAN_gap_with_the_coupling_eV": 0.81, "valence_top_at": "Γ", "conduction_bottom_at": "Γ", "valence_spin_splitting_meV": 0, "valence_spin_splitting_coefficient_α_eV_Å": 0, "conduction_spin_splitting_meV": 0, "conduction_spin_splitting_coefficient_α_eV_Å": 0}, "measured": ["Measured on Cs2SnI2Br4 (alloy, Fm-3m): band gap 1.63 eV (film, from diffuse reflectance spectra).", "Measured on Cs2SnI2Br4 (alloy, Fm-3m): optical gap 1.63 eV (film, UV-vis-NIR absorption edge)."], "structure": {"cell": {"a": 7.928, "c": 10.844}, "sites": [["Cs", "4d", 0, 0.5, 0.25], ["Sn", "2a", 0, 0, 0], ["I", "4e", 0, 0, 0.2616], ["Br", "8h", 0.2355, 0.2355, 0]], "relaxed_in": "r²SCAN+rVV10", "starting_structure": "a calculated one, made by putting other elements into a structure from the Materials Project or the Crystallography Open Database and relaxing it with the learned potential PET-OMat"}, "ground_state": {"method": "r²SCAN+rVV10", "program": "dft", "energy_above_hull_meV_per_atom": 8, "magnetic_order": "none"}, "notes_on_the_results": {"notes": ["Without the coupling, neither edge is a threefold level that lies clear of the other bands, so no split-off energy is given.", "The remaining notes are on the crystal's structure and ground state.", "The crystal's relaxation began in space group Immm with 9 atoms in the primitive cell, and ended within 0.03 Å of the higher symmetry of space group I4/mmm.", "At its size, the gap in r²SCAN+rVV10 is typically 20 to 40% too narrow, by our tests, and can be under half the real one."]}, "run_times": {"this_property": ["r²SCAN single point, 2 runs (9 atoms): 8 s (3×3×3 k-mesh) and 9 s (5×5×5 k-mesh) on 4 vCPUs (Intel Xeon).", "r²SCAN single point with band energies (9 atoms, 4×4×4 k-mesh, bands at 92 k-points): 10 s on 16 vCPUs (Intel Xeon).", "r²SCAN single point with band energies (9 atoms, 4×4×4 k-mesh, bands at 4 k-points): 9 s on 4 vCPUs (Intel Xeon).", "r²SCAN+SOC single point with band energies (9 atoms, 48 k-points, with a search for the band edges over many further k-points): 7 s on 16 vCPUs (AMD EPYC).", "Together these used 6.3 vCPU-minutes."]}}